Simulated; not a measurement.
{"formula": "LuZnPO", "space_group": "R-3m", "property": "effective masses", "method": {"name": "r²SCAN without spin–orbit coupling or phonons, as the bare bands' conductivity masses, averaged over each edge's carriers at 300 K", "program": "The DFT code and BoltzTraP2 26.3.1", "known_error": "In our tests against HSE06 with spin–orbit coupling, r²SCAN's mean masses were 8% off for the electrons of 12 semiconductors and 13% off for the holes of nine, which were mostly too light."}, "notes": ["A carrier's mass is the harmonic mean over directions.", "The distance to the next band is the least at one k-point, among the states within 0.1 eV of the edge.", "r²SCAN puts lutetium's filled 4f level too high, so it may form the valence top here or mix into it, where a real crystal's doesn't.", "Coordinates of k are in the reciprocal axes of the conventional cell.", "The remaining notes are on the crystal's structure and ground state.", "The gap in r²SCAN is typically 20 to 30% too narrow, by our tests."], "caution": "The crystal's structure or ground state is in some doubt; see the notes after the results.", "structure": {"cell": {"a": 3.821, "c": 29.855}, "sites": [["Lu", "6c", 0, 0, 0.1209], ["Zn", "6c", 0, 0, 0.3039], ["P", "6c", 0, 0, 0.3892], ["O", "6c", 0, 0, 0.1944]], "relaxed_in": "r²SCAN", "starting_structure": "a calculated one, made by putting other elements into a structure from the Materials Project or the Crystallography Open Database and relaxing it with the learned potential PET-OMat"}, "values": {"electron_mass_mₑ": 0.36, "electron_masses_by_direction_mₑ": {"in the ab plane": 0.47, "along c": 0.25}, "electron_density_of_states_mass_mₑ": 0.37, "effective_density_of_conduction_states_at_300_K_per_cm3": 5.6e+18, "conduction_bottom_at": "Γ", "distance_to_the_next_conduction_band_eV": 0.88, "hole_mass_mₑ": 0.49, "hole_masses_by_direction_mₑ": {"in the ab plane": 0.34, "along c": 5.0}, "hole_density_of_states_mass_mₑ": 1.4, "effective_density_of_valence_states_at_300_K_per_cm3": 3.9e+19, "valence_top_at": "zone-boundary point k = (0, 0, 1.5)", "distance_to_the_next_valence_band_eV": 0.0}, "ground_state": {"method": "r²SCAN", "program": "dft", "energy_above_hull_meV_per_atom": 0, "magnetic_order": "none"}, "notes_on_the_results": {"notes": ["Two bands meet at the valence top, to within 5 meV.", "The remaining notes are on the crystal's structure and ground state.", "Learned potentials relaxed some other structures of this formula and put them higher, and DFT didn't calculate them, so one may still be lower."]}, "run_times": {"this_property": ["r²SCAN single point with band energies, 3 runs (8 atoms, 100 k-points): from 8 s (bands at 60 k-points) to 21 s (bands at 161 k-points) on 4 vCPUs, summing to 42 s.", "r²SCAN single point with band energies, 3 runs (8 atoms, 100 k-points): from 6 s (bands at 244 k-points) to 15 s (bands at 320 k-points) on 16 vCPUs (Intel Xeon), summing to 28 s.", "BoltzTraP2, band interpolation and Boltzmann transport (8 atoms, 3 bands, 611 irreducible k-points): 29 s on 4 vCPUs (AMD EPYC).", "Together these used 12 vCPU-minutes."]}}